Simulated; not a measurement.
{"formula": "Cs4Ge(P2Se6)2", "space_group": "Pca2_1", "property": "the band gap in LAK, TASK, mTASK or HLE17, semilocal stand-ins for a hybrid", "method": {"name": "a meta-GGA made for gaps, starting from the crystal as relaxed in r²SCAN+rVV10", "program": "VASP 6.6.1", "settings": {"functional": "mTASK"}, "run_in": "mTASK", "in_general": "Each meta-GGA is self-consistent on the ground state's structure and magnetic order, without spin–orbit coupling. Against measured gaps, our mean signed errors for s–p semiconductors and for insulators over 4.5 eV were: TASK +0.1 and −0.5 eV, mTASK +0.4 and +0.5, LAK −0.2 and −2.4, HLE17 −0.3 and −1.7, and r²SCAN −0.6 and −2.5. All were low for oxides with empty d shells, and TASK averaged −0.7 in oxides and fluorides. VASP gives the levels, and our own scripts find the band edges. Any check in GPAW calls Libxc through a wrapper of our own for LAK and HLE17, and makes some of its PAW files afresh."}, "values": {"band_gap_in_mTASK_in_eV": 2.2, "excess_of_the_least_direct_gap_over_the_band_gap_in_mTASK_in_eV": 0}, "structure": {"cell": {"a": 14.257, "b": 7.589, "c": 24.61}, "sites": [["Cs", "4a", 0.035, 0.2347, 0], ["Cs", "4a", 0.124, 0.27, 0.3919], ["Cs", "4a", 0.1737, 0.6828, 0.1259], ["Cs", "4a", 0.1797, 0.7176, 0.7652], ["Ge", "4a", 0.0774, 0.1681, 0.6917], ["P", "4a", 0.0466, 0.726, 0.3038], ["P", "4a", 0.1002, 0.2267, 0.8372], ["P", "4a", 0.1074, 0.3346, 0.5562], ["P", "4a", 0.2069, 0.1105, 0.5766], ["Se", "4a", 0.0169, 0.7556, 0.0162], ["Se", "4a", 0.0557, 0.945, 0.2386], ["Se", "4a", 0.0591, 0.4791, 0.2613], ["Se", "4a", 0.0697, 0.4389, 0.6422], ["Se", "4a", 0.1041, 0.9384, 0.6283], ["Se", "4a", 0.1053, 0.9788, 0.8778], ["Se", "4a", 0.1347, 0.458, 0.8826], ["Se", "4a", 0.1408, 0.7798, 0.3685], ["Se", "4a", 0.1821, 0.1958, 0.1292], ["Se", "4a", 0.1889, 0.5322, 0.5166], ["Se", "4a", 0.1941, 0.2216, 0.759], ["Se", "4a", 0.2391, 0.9835, 0.5023]], "relaxed_in": "r²SCAN+rVV10", "starting_structure": "a measured one from the Crystallography Open Database"}, "notes_on_the_results": {"notes": ["Band gap in mTASK, by VASP, on the structure that r²SCAN+rVV10 gave: 2.20 eV, direct, at Γ.", "Band gap in r²SCAN+rVV10 itself, by our DFT code in the ground state: 1.56 eV, direct, at Γ."]}, "run_times": {"this_calculation": ["VASP, mTASK ground state and band-edge search (84 atoms, 6 k-points): 4.0 h on 60 vCPUs (AMD EPYC)."]}}